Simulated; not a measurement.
{"formula": "KYCdTe3", "space_group": "Cmcm", "property": "electric field gradients and quadrupole couplings", "method": {"name": "r²SCAN+rVV10", "program": "dft", "known_error": "In our tests on 74 crystals, 83 quadrupole couplings of various elements lay typically 10% from the measured ones, and within 25% four times in five, though small ones can be far off."}, "notes": ["The gradients are for atoms at rest. Vzz is the tensor's principal value of largest size. A coupling is the size of eQVzz/h, for the isotope's tabulated quadrupole moment Q (Stone, IAEA, INDC(NDS)-0833, 2021). A site's number counts its element's sites in the structure's order.", "Spin–orbit coupling is left out, which can move the gradients at and beside Te. In our tests it moved some heavy elements' by next to nothing, and Bi's in Bi₂Se₃ by over half.", "The remaining notes are on the crystal's structure and ground state.", "The gap in r²SCAN+rVV10 is typically 20 to 30% too narrow, by our tests.", "With spin–orbit coupling a gap in r²SCAN+rVV10 is usually too narrow, so it needn't be nearer the real one than the gap without."], "values": {"sites": {"K": {"Vzz_1e21_V_per_m2": 0.26, "asymmetry": 0.79, "Vzz_axis": "along b", "isotope": "39K", "quadrupole_coupling_size_MHz": 0.378, "highest_NQR_line_MHz": 0.208}, "Y": {"Vzz_1e21_V_per_m2": 4.4, "asymmetry": 0.11}, "Cd": {"Vzz_1e21_V_per_m2": -4.6, "asymmetry": 0.65}, "Te1": {"Vzz_1e21_V_per_m2": -11.3, "asymmetry": 0.74}, "Te2": {"Vzz_1e21_V_per_m2": 23.6, "asymmetry": 0.13}}}, "structure": {"cell": {"a": 4.459, "b": 15.508, "c": 11.724}, "sites": [["K", "4c", 0, 0.2449, 0.25], ["Y", "4a", 0, 0, 0], ["Cd", "4c", 0, 0.5365, 0.25], ["Te", "4c", 0, 0.9226, 0.25], ["Te", "8f", 0, 0.3658, 0.5508]], "relaxed_in": "r²SCAN+rVV10", "starting_structure": "a calculated one from the Alexandria database"}, "ground_state": {"method": "r²SCAN+rVV10", "program": "dft", "energy_above_hull_meV_per_atom": 23, "magnetic_order": "none"}, "run_times": {"this_property": ["r²SCAN+rVV10 single point with electric field gradients (12 atoms, 120 k-points): 51 s on 4 vCPUs (Intel Xeon)."]}}